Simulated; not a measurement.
{"formula": "YNiSb", "space_group": "F-43m", "property": "point defect", "of": {"defect": "Ni vacancy"}, "method": {"name": "HSE06 supercell at one k-point, with the atoms held where r²SCAN left them after a search in PBEsol, and corrected for its size", "program": "VASP 6.6.1, with our DFT code for the band gap and the permittivities, and pydefect 0.10.1 for the correction"}, "notes": ["Charges from +2 to −2 were calculated, in a supercell of 48 atoms whose images lie 11.0 Å apart. There, at one mean-value k-point, away from Γ, VASP relaxed ten defect structures with PBEsol, and then, with r²SCAN, the best at each charge that the defect held. A relaxation stops, often at its first step in the second functional, once it is predicted to gain under 4 meV more in the first or 8 meV in the second, and that gain is counted. One that runs out of steps may have up to 50 meV left. The size correction (after Kumagai and Oba) uses a static permittivity of 19.7."], "caution": "The crystal's structure or ground state is in some doubt; see the notes after the results.", "structure": {"cell": {"a": 6.33}, "sites": [["Y", "4a", 0, 0, 0], ["Ni", "4c", 0.25, 0.25, 0.25], ["Sb", "4b", 0.5, 0.5, 0.5]], "relaxed_in": "r²SCAN", "starting_structure": "a measured one from the Crystallography Open Database"}, "values": {"host_band_gap_eV": 0.44, "stable_charges": [0], "transition_levels": []}, "ground_state": {"method": "r²SCAN", "program": "our DFT code", "energy_above_hull_meV_per_atom": 0, "magnetic_order": "none"}, "notes_on_the_results": {"notes": ["VASP then ran HSE06 on one of the defect's structures and on the perfect cell, with the atoms held. Those are the states that were stable in r²SCAN or might become so, and the hybrid hasn't tested any other charge. The valence-band top is the perfect cell's highest level, moved by r²SCAN's step from its k-point to the true top, and the gap of 0.4 eV is HSE06's by our DFT code. These values leave out spin–orbit coupling, which narrows the ground state's gap by 0.04 eV.", "The defect is neutral at every Fermi level, with no level found in the gap. No positive state was found to be stable in the gap. No negative state was found to be stable in the gap.", "Counting from the valence-band top, the study from r²SCAN's energies, in the same gap, has no level in the gap.", "At a charge of 0, its 4 nearest Y (at first 2.74 Å away) move about 0.15 Å inwards, and its 4 nearest Sb (at first 2.74 Å away) move about 0.1 Å outwards.", "The remaining notes are on the crystal's structure and ground state.", "Without spin–orbit coupling, a narrow gap in r²SCAN of a compound of Sb, Te, Hg or Tl can be too wide as well as too narrow."], "on_the_method": {"known_error": "This sort of defect wasn't checked systematically, but donors' levels deeper than 0.1 eV were 0.3 eV from measured ones on average, and anion vacancies' 0.5 eV."}}, "run_times": {"this_property": ["Our DFT code, r²SCAN single point (3 atoms, 5×5×5 k-mesh): 6 s on 4 vCPUs (AMD EPYC).", "Our DFT code, HSE06 single point with band energies (3 atoms, 6×6×6 k-mesh, bands at 1 k-point): 15 s on 16 vCPUs (AMD EPYC).", "Our DFT code, r²SCAN single point with band energies (3 atoms, 7×7×7 k-mesh, bands at 4 k-points): 5 s on 4 vCPUs (AMD EPYC).", "Our DFT code, r²SCAN DFPT Γ-point phonons, permittivity and Born charges with their ground state (3 atoms, 7×7×7 k-mesh, further k-points of its own for the field's response): 22 s on 4 vCPUs (AMD EPYC).", "pydefect, finite-size charge corrections, 8 runs: 2 to 3 s each on 4 vCPUs (AMD EPYC), summing to 18 s.", "Its runs, timed or not, include those on the perfect crystal, and the semilocal search for the defect's structures."]}}